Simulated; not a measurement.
{"formula": "CuHg(SeO3)2", "space_group": "P2_1/c", "property": "the gap and the moments in a hybrid functional", "method": {"name": "a hybrid functional, starting from the crystal as relaxed in r²SCAN", "program": "dft", "settings": {"hybrid": "r2SCAN0"}, "run_in": "r²SCAN0", "as_run": ["The DFT code calculated the crystal as relaxed in r²SCAN, with no atom moved and in its magnetic order, in r²SCAN0, which has 25% exact exchange at every range, with the rest of exchange and correlation from r²SCAN."], "in_general": "Bands and any moments are made self-consistent in the hybrid from the ground state's magnetic order, with atoms held and without spin–orbit coupling. The less a crystal screens, the more exact exchange it needs. In our tests against 125 nonmagnetic solids' measured gaps, HSE06 was mostly nearer where PBE0 gave under 5 eV, which averaged 0.5 too wide. PBE0 was nearer above. Beyond 6.5 eV both fell short. The DFT code gives the levels and the moments, and our own scripts find the band edges among them."}, "notes": ["The DFT code calculated the crystal as relaxed in r²SCAN, with no atom moved and in its magnetic order, in r²SCAN0, which has 25% exact exchange at every range, with the rest of exchange and correlation from r²SCAN."], "values": {"band_gap_by_r²SCAN0_in_eV": 5.14}, "structure": {"cell": {"a": 7.568, "b": 10.494, "c": 7.494, "beta": 94.72}, "sites": [["Cu", "4e", 0.1837, 0.0845, 0.4796], ["Hg", "4e", 0.2402, 0.0576, 0.0111], ["Se", "4e", 0.0673, 0.7188, 0.7452], ["Se", "4e", 0.4487, 0.6051, 0.1876], ["O", "4e", 0.0376, 0.6215, 0.922], ["O", "4e", 0.0458, 0.6132, 0.5692], ["O", "4e", 0.1356, 0.2087, 0.285], ["O", "4e", 0.2895, 0.0111, 0.7033], ["O", "4e", 0.367, 0.014, 0.3427], ["O", "4e", 0.4916, 0.6358, 0.4102]], "relaxed_in": "r²SCAN", "starting_structure": "a measured one from the Crystallography Open Database"}, "notes_on_the_results": {"notes": ["Band gap (r²SCAN0): 5.14 eV, direct. That is in the zone of the magnetic cell, which is twice as large as the crystal's primitive cell and folds its bands. r²SCAN's own gap is 1.72 eV, and direct.", "Moments in r²SCAN0: Cu 0.79 (0.68 before) μB, with a net moment of 0.00 μB per formula unit."]}, "run_times": {"this_calculation": ["r²SCAN0 single point with band energies (80 atoms, 4 k-points, bands at 2 k-points, spin-polarised): 2.4 min on 32 vCPUs (AMD EPYC)."]}}